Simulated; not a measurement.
{"formula": "Ce2W3O12", "space_group": "C2/c", "property": "magnetic ground state among collinear orders", "method": {"name": "r²SCAN+U (U = 1 eV on Ce and 3 eV on W)", "program": "dft", "known_error": "On oxides and halides of Ce and uranium we have tested it on only two measured magnets, which are too few to give its error."}, "notes": ["The moments are spins alone, and a site's is that within a sphere whose radius is about 0.4 of its atom's shortest bond.", "The values with spin–orbit coupling rest on a further run, with no atom moved and the spins started along c. All the others leave it out. A small change in Ce's spin doesn't show that the coupling matters little.", "The electrons with a U may settle in several states, and this is the lowest that a search found in this cell. The moment on Ce is the spin alone, without the orbital moment, which opposes the spin and is usually larger.", "In our tests on UO₂, CeO₂ and CeF₃, the gap in r²SCAN+U was about 1 to 3 eV too narrow (against the measured gaps in Chen and Kaltsoyannis, J. Phys. Chem. C 126, 11426, 2022; Lukens et al., Chemical Science, 2023; and Itoh et al., Journal of Luminescence, 2009)."], "caution": "Some of these results are doubtful; see the notes after them.", "structure": {"cell": {"a": 7.872, "b": 11.754, "c": 11.659, "beta": 109.66}, "sites": [["Ce", "8f", 0.1802, 0.1267, 0.0955], ["W", "4e", 0, 0.8827, 0.25], ["W", "8f", 0.1543, 0.3543, 0.5472], ["O", "8f", 0.0127, 0.0404, 0.8871], ["O", "8f", 0.0689, 0.3003, 0.9603], ["O", "8f", 0.1164, 0.2127, 0.4268], ["O", "8f", 0.1364, 0.4627, 0.4412], ["O", "8f", 0.192, 0.2044, 0.7805], ["O", "8f", 0.2229, 0.423, 0.6924]], "relaxed_in": "r²SCAN+U (U = 1 eV on Ce and 3 eV on W)", "starting_structure": "a measured one from the Crystallography Open Database"}, "values": {"magnetic_order": "ferromagnetic", "kind_of_order_is_decided_in_this_method": false, "net_moment_μB_per_formula_unit": 2.0, "magnetisation_T": 0.092, "site_moments_μB": {"Ce": 0.94}, "with_spin_orbit": {"sizes_of_spin_moments_μB": {"Ce": 0.93}, "net_spin_moment_μB_per_formula_unit": 1.98}, "without_it_on_the_same_k_points": {"sizes_of_spin_moments_μB": {"Ce": 0.94}, "net_spin_moment_μB_per_formula_unit": 2.0}}, "ground_state": {"method": "r²SCAN+U", "program": "dft", "energy_above_hull_meV_per_atom": 0}, "notes_on_the_results": {"notes": ["The lowest orders that were compared lie within 1 meV per magnetic atom of each other, so in this method the crystal would order only below about 10 K, if at all, unless other pairs of spins couple more strongly.", "The magnetic order is undecided, since the lowest states are too close to rank with confidence. One of them has opposed spins and no net moment, and the values are for another.", "This is the lowest state found from 11 collinear starts. With the full k-points, and relaxed only where that promised a gain, the best other state, in which the share of Ce–Ce pairs that are opposed is none at 4.03 Å, none at 4.20 Å and all at 5.11 Å, lies within 0.1 meV per Ce of it."]}}